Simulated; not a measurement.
{"step": "CH3CH2I* → CH2CH2I* + H*", "face": "Co(0001)", "about": "Part of a network of reactions for the thermal atomic layer deposition of Co on itself. The slab was cut from the crystal at rev-vdW-DF2's lattice (a = 2.478, c = 4.003 Å), and is 6.0 Å thick, with its lowest 50% of atoms held. It's a magnet in rev-vdW-DF2, with up to 1.7 μB on an atom, and the learned potentials that proposed its structures take no spin. In rev-vdW-DF2's tests of this slab with Cl, CO and an adatom, a finer k-mesh than the energies' moved an energy of adsorption by up to 0.02 eV (1.2%), a wider cell (where the site was the same) by 0.01 eV (0.7%), and more held layers by 0.02 eV (0.9%), where the percentages are of those energies' mean size. r²SCAN+rVV10 makes the clean slab a stronger magnet than rev-vdW-DF2 does (1.80 μB an atom against 1.67), and can stand apart on it: counted from CH₄ and H₂, it puts a C atom 0.67 eV higher, against at most 0.13 on the pure metals without spin.", "method": "Plane-wave PAW DFT in our DFT code. rev-vdW-DF2 made the structures and vibrations, from starts that learned potentials proposed, and r²SCAN+rVV10, optB88-vdW and RPBE are single points on those structures. optB88-vdW is close kin to rev-vdW-DF2, so their agreement shows little, and RPBE has no dispersion, so it binds large fragments too weakly. A star marks what is adsorbed. Each fragment is alone in its cell on a clean face, where a film that grows is crowded and rough. Energies are electronic, with no zero-point energy unless they say so. The slab is Co64, with its lowest 32 atoms held, in a cell of 0.85 nm² by 22.5 Å, with a dipole correction. Its k-mesh is 2×2 shifted for structures and 3×3 shifted for energies, which are extrapolated from a Gaussian smearing of 0.2 eV. Each energy had a search for lower electronic states. rev-vdW-DF2's also tested for a magnet, and the other methods have spin only where it found one. Wavenumbers are with the slab held still, so by the reduced mass the stretch of a bond to one of its atoms is too low, by up to about half where that atom is much the lighter. Reactants and products are each at their lowest found, and apart, from runs that aren't among those timed here. Free molecules and solids were relaxed in rev-vdW-DF2 too, in cells and meshes of their own, and each method has one cutoff for them and the slab. Atoms count as bonded within 1.22 times the sum of their covalent radii plus 0.1 Å, and hollows of different stacking aren't told apart.", "search": "The learned potential PET-MAD began 18 scans and 40 guesses with the bonds half made, and refined the lowest, which it also tried at 24 other places. Another learned potential climbed from 32 copies of the lowest tops. DFT tried 4 of the lowest paths, and a lower one may exist. Moves between sites and conformers are taken to be faster than the step. One calculator jumped between all these structures, which is the likely cause of any warning on its trajectory's energy.", "known_errors": ["Against 15 barriers of small molecules on Ru, Rh, Ir and NiAl, derived from measurements (three are those of functionals that match molecular beams, one of them RPBE), the mean absolute error was 0.41 eV (46% of the mean size) in rev-vdW-DF2, 0.50 (55%) in r²SCAN+rVV10, 0.35 (39%) in optB88-vdW and 0.16 (18%) in RPBE. On average rev-vdW-DF2 put the 7 from the gas 0.56 eV (77%) too low, the 5 splittings on the surface 0.29 eV (31%) too low and the 3 recombinations 0.28 eV (22%) too high. In rev-vdW-DF2, 29 differences between them of over 0.2 eV (0.87 on average) were 58% off, and 86% had the right sign. So rev-vdW-DF2 missed our pass mark (0.2 eV and 25%, with differences under 50% off and 85% right in sign). RPBE met it. Trends between faces are barely tested. No measured case had a halogen, a precursor or a large ligand, or was on Mo or a silicide.", "A random 162 steps were searched again on PET-MAD alone, about three times as hard and from another seed. In rev-vdW-DF2 its top was over 0.1 eV lower (about 14% of a typical barrier) in 24, and that much higher in 11. Only 10 of the lower ones were converged saddles that lead to the products, and those were at most 0.5 eV lower.", "As a test of the program alone, VASP made r²SCAN+rVV10 single points on the same structures for 1099 steps of smaller fragments without spin. Its barriers differed from our DFT code's by a mean 0.004 eV (0.6% of their mean size), and by at most 0.03."], "outcome": "On the lowest proposed path DFT couldn't converge this step's saddle, so the barrier is only an estimate, which may be too high or too low. The top is no stationary point: DFT relaxed it with its reacting coordinates held where PET-MAD's path was highest, and with springs on any other bond within the adsorbate that was about to part. Its distances from the slab were held too, as a first relaxation slid away from that point or was otherwise unsound. ", "in_rev-vdW-DF2": {"apart": {"CH3CH2I*": "I to 2 Co", "H*": "H to 3 Co"}, "at_the_top": {"bonds_to_the_slab_Å": {"I8–Co(s)": [2.49, 2.54, 3.01]}, "own_bonds_Å": {"C1–H2": 1.1, "C1–H3": 1.1, "C1–H4": 1.16, "C1–C5": 1.49, "C5–H6": 1.09, "C5–H7": 1.09, "C5–I8": 2.35}, "bader_charge_e": 0.01, "bader_charges_e": {"C1": -0.02, "H2": 0.01, "H3": 0.03, "H4": 0.01, "C5": -0.12, "H6": 0.04, "H7": 0.03, "I8": 0.03}, "work_function_eV": {"clean": 5.21, "with_it": 4.01}, "d_band_centre_of_the_bonded_atoms_when_clean_eV": -1.39, "moment_of_the_cell_μB": {"clean": 106.89, "with_it": 106.22}, "largest_move_of_a_slab_atom_Å": 0.07, "wavenumbers_cm-1": "24 37 56 72 109 129 201 283 347 679 911 931 1020 1080 1189 1330 1385 1416 1428 2381 2928 2972 3002 3075", "structure_Å": "C1 0.00 0.00 2.92; H2 0.40 -0.83 2.32; H3 -0.69 -0.42 3.67; H4 -0.68 0.64 2.23; C5 1.08 0.81 3.56; H6 2.01 0.26 3.78; H7 0.76 1.41 4.41; I8 1.88 2.55 2.21; Co(s) 3.22 2.37 0.06; Co(s) 1.96 4.58 -0.01; Co(s) 0.69 2.41 0.03"}}, "notes": ["CH2CH2I* has no energy, as it relaxed to C2H4* + I*.", "Another path has a saddle in rev-vdW-DF2, at +0.73 eV from this top.", "Past the top further bonds part, to give C2H4* + H* + I*, so the path doesn't end at the equation's products, and any backward rate follows only from detailed balance.", "No barrier was sought between the gas and its adsorbed state."], "run_times": ["a search for a fragment's poses with the learned potential PET-MAD (72 atoms): 585 s on 16 vCPUs (AMD EPYC).", "a search for a step's saddles with the learned potential PET-MAD (72 atoms): 933 s on 16 vCPUs (Intel Xeon).", "rev-vdW-DF2 search for a saddle and its ends in our DFT code, with the learned potential PET-MAD choosing the steps, 3 runs (72 atoms): 1,159 to 11,683 s each on 16 vCPUs (AMD EPYC, Intel Xeon).", "rev-vdW-DF2 relaxation of a slab in our DFT code (64 atoms): 82 s on 16 vCPUs (Intel Xeon).", "rev-vdW-DF2 single point on a slab in our DFT code, with a search for lower electronic states, 3 runs (64 to 72 atoms): 138 to 294 s each on 16 vCPUs (AMD EPYC, Intel Xeon).", "r²SCAN+rVV10 single point on a slab in our DFT code, with a search for lower electronic states, 2 runs (64 to 72 atoms): 241 to 419 s each on 16 vCPUs (AMD EPYC).", "optB88-vdW single point on a slab in our DFT code, with a search for lower electronic states, 2 runs (64 to 72 atoms): 277 to 323 s each on 16 vCPUs (Intel Xeon).", "RPBE single point on a slab in our DFT code, with a search for lower electronic states, 2 runs (64 to 72 atoms): 124 to 190 s each on 16 vCPUs (AMD EPYC).", "searches for saddles and their ends with a learned potential, and not DFT (72 atoms): 25 s on one shared H100.", "rev-vdW-DF2 relaxation of a held top in our DFT code, with the learned potential PET-MAD choosing the steps, 2 runs (72 atoms): 155 to 233 s each on 16 vCPUs (AMD EPYC, Intel Xeon).", "rev-vdW-DF2 force constants of an adsorbate by finite differences in our DFT code, 2 runs (72 atoms): 512 to 1,105 s each on 16 vCPUs (AMD EPYC, Intel Xeon)."]}